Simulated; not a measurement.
{"formula": "LiCuCoF6", "space_group": "P4_2nm", "property": "magnetic ground state among collinear orders", "method": {"name": "r²SCAN+U (U = 2.3 eV on Co)", "program": "dft", "known_error": "On oxides and halides with a U in our tests, it told rightly whether a magnet has a net moment or is an antiferromagnet in 158 of 184, missed measured ordered moments by 0.3 μB on average, and gave an order to 10 of 11 that really have none. Its competing phases and elements may have used any of our builds. Put on one zero, their energies agreed within 0.13 meV per atom in nine of ten, but about one magnetic run in fifty ended in another state."}, "notes": ["The moments are spins alone, and a site's is that within a sphere whose radius is about 0.4 of its atom's shortest bond.", "A label such as F1 counts that element's sites, in the structure's order."], "caution": "Some of these results are doubtful; see the notes after them.", "values": {"magnetic_order": "antiferromagnetic", "kind_of_order_is_decided_in_this_method": true, "net_moment_μB_per_formula_unit": 0.0, "site_moments_μB": {"Cu": [0.84, -0.84], "Co": [3.08, -3.08], "F1": [0.11, -0.11], "F3": [0.15, -0.15]}, "list_of_orders": [{"order": "the ground state's order (spins opposed in none of the Co–Cu pairs at 3.09 Å, half at 3.56 Å and all of the Cu–Cu pairs at 4.52 Å)", "energy_meV_per_magnetic_atom": -15.2}, {"order": "spins opposed in all of the Co–Cu pairs at 3.09 Å, half at 3.56 Å and all of the Cu–Cu pairs at 4.52 Å", "energy_meV_per_magnetic_atom": -10.2}, {"order": "spins opposed in none of the Co–Cu pairs at 3.09 Å, half at 3.56 Å and half of the Cu–Cu pairs at 4.52 Å", "energy_meV_per_magnetic_atom": -9.1}, {"order": "Co opposed to Cu (spins opposed in all of the Co–Cu pairs at 3.09 Å, all at 3.56 Å and none of the Cu–Cu pairs at 4.52 Å)", "energy_meV_per_magnetic_atom": -2.3}, {"order": "parallel spins", "energy_meV_per_magnetic_atom": 0}]}, "structure": {"cell": {"a": 4.527, "c": 9.311}, "sites": [["Li", "2a", 0, 0, 0], ["Cu", "2a", 0, 0, 0.3346], ["Co", "2a", 0, 0, 0.6661], ["F", "4c", 0.1985, 0.1985, 0.5086], ["F", "4c", 0.2039, 0.2039, 0.8282], ["F", "4c", 0.2099, 0.2099, 0.1676]], "relaxed_in": "r²SCAN+U (U = 2.3 eV on Co)", "starting_structure": "a calculated one from the Materials Project"}, "ground_state": {"method": "r²SCAN+U", "program": "dft", "energy_above_hull_meV_per_atom": 9}, "notes_on_the_results": {"notes": ["By their coarse meshes of k-points, the list's energies can be several meV off.", "Spins are parallel out to 3.09 Å, and opposed in half of the Co–Cu pairs at 3.56 Å and in all of the Co–Co pairs at 4.53 Å.", "This is the lowest state found from 15 collinear starts. The list's distances and energies, per Cu or Co atom, are from rougher runs with fewer k-points, on the structure relaxed from parallel spins. With the two compared states relaxed and with the full k-points, this state lies 16.6 meV per Cu or Co atom below parallel spins. The list leaves out further states, from −7.2 up.", "The electrons with a U may settle in several states, and this is the lowest that a search found in this cell.", "The crystal has moments on Cu, which has no U, and in our tests on such compounds the gap in r²SCAN+U was typically a third of HSE06's."]}}